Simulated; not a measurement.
{"material": "amorphous SiO₂/largely crystalline HfO₂ with an oxide layer of 50% Bi and 50% Sc, at 3.6×10¹⁴ cations/cm²", "family": "thinner and thicker dipole layers between amorphous silica and largely crystalline hafnia", "design": {"dopant": "Sc", "codopant": "Bi", "share": 50, "cations": 4}, "added_cations_1e14_per_cm2": {"Bi": 1.81, "Sc": 1.81}, "method": "Learned potentials made this structure. NEP89 quenched the two films, and PET-MAD relaxed them, and then, with every mass set to 25 u, melted the middle of the stack at 5000 K, held it at 3200 K for 4.5 ps, cooled it to 1400 K in 9 ps and then to 100 K, and relaxed it. r²SCAN at 500 eV (PAW, Γ point, dipole correction) then relaxed it for up to 12 steps, towards 0.12 eV/Å. Atoms tagged 0 stayed where the potentials put them, and those tagged 2 moved as one body. The undoped stacks' and crystalline oxides' values were calculated beforehand in the DFT code, with the same PAW files. A threshold shift is the vacuum step of a blank, which is the same stack with a layer of HfO₂, less this stack's. The blank's layer has as many cations as this one. What HSE06 adds to the blank is taken from a blank with eight. No cell was tested for whether bonds still join the silica to the hafnia.", "check_against_measurements": "At this dose the method failed its check. With La, Al and Y, mean shifts from the blank were 0.165 V off, where predicting no shift gives 0.166, though the three came out in the measured order. From the stack with no layer, which wasn't the check's zero, they were 0.05 V off. The measured values were interpolated or scaled from other doses, and the other elements and quantities are unchecked at this one. No measured shift was compared for Bi. Measured with Sc alone, in other stacks: −0.05 V for a whole film of its oxide, with fixed charge taken out (Adachi et al., ECS Transactions 11(4), 157, 2007).", "limits": "There is no silicon channel, gate metal or fixed charge, and the layer was put at the interface by hand. The potentials have no explicit long-range electrostatics. PET-MAD's energies favour large dipoles more than r²SCAN's do, so it probably exaggerates differences between layers. The slab's free faces can set its gap. The melt's height is fixed by an assumed volume for each oxide, which the added thickness mostly repeats.", "note": "This is one small glass. Its step scatters from glass to glass by 0.6 to 1.2 V, depending on the layer, so only the mean of many is a prediction. A state's shares are as the DFT code divides it among the atoms, and another division would give other shares.", "zero_of_the_shifts": "The blank only adds HfO₂ to HfO₂, which should shift nothing, yet its vacuum step lies 0.21 ± 0.05 V from that of the stack with no layer, for an unknown cause. So the zero of these shifts is unsure by about that much, and those from the blank were mostly more negative than the measured ones.", "threshold_shift_of_all_cells_V": {"mean": -0.332, "standard_error": 0.062, "cells": 126, "mean_from_the_stack_with_no_layer": -0.119}, "r2SCAN": {"vacuum_step_hafnia_less_silica_eV": -1.275, "slab_gap_eV": 4.004, "highest_filled_state_shares": {"Si": 0.01, "O": 0.95, "Hf": 0.03, "Sc": 0.0, "Bi": 0.0}, "lowest_empty_state_shares": {"Si": 0.02, "O": 0.43, "Hf": 0.08, "Sc": 0.02, "Bi": 0.45}, "threshold_shift_V": 0.609, "largest_force_left_eV_per_angstrom": 0.094, "dopants": {"Bi": {"effective_coordination_number": 3.18, "oxygen_bond_angstrom": 2.186, "share_of_its_oxygens_on_Si": 0.57, "share_of_its_oxygens_on_Hf": 0.43}, "Sc": {"effective_coordination_number": 4.75, "oxygen_bond_angstrom": 2.074, "share_of_its_oxygens_on_Si": 0.67, "share_of_its_oxygens_on_Hf": 0.5}}, "Si_O_Si_bridges": 41, "oxygens_on_one_Si": 14, "O_O_bonds": 0}, "structure_from_the_learned_potentials": {"cell_angstrom": [10.5, 10.5, 28.0], "elements": "Si O Si O O O O O O Si O O Si O O O Si O O O Si O O O Si O O O O O Si O Si Si Si Si Si Si O O O O O Si Si O O O Si O O Si O Si Si O O Si O Si O O O O Si O O O O O Si O O O O Hf O O O O Hf O O Hf O Hf Hf O O O O O Hf O Hf O Hf O Hf Hf Hf O Hf O Hf O Hf O Hf O O Hf O O Hf O Hf O O O O O O Hf Hf Hf Hf O O O O Hf O O O O O O O O O Hf O O O O Sc O Bi Bi O Sc O O", "tags": "1101011001111011100000001111101011110001110010010010100110011011100100011222211212221212111121121112121222112221121122111211122112222222111122121111111111", "positions_angstrom": [[0.533, 4.009, 14.065], [8.533, 9.824, 14.044], [9.562, 9.841, 6.704], [1.325, 7.089, 11.396], [8.583, 8.67, 6.096], [0.947, 3.676, 12.519], [1.195, 1.208, 11.953], [3.155, 3.699, 8.259], [9.185, 4.072, 5.999], [4.333, 4.034, 11.029], [2.073, 9.839, 10.346], [0.128, 9.29, 12.065], [7.795, 7.886, 9.935], [2.905, 9.26, 7.992], [4.652, 10.08, 10.316], [5.463, 3.503, 9.977], [3.378, 9.239, 9.575], [1.441, 1.63, 7.695], [7.373, 2.01, 6.179], [2.531, 6.176, 7.709], [7.741, 3.559, 6.63], [5.068, 5.57, 7.989], [2.299, 7.861, 5.768], [6.284, 1.317, 8.45], [1.51, 10.129, 11.82], [1.24, 2.953, 9.978], [9.426, 7.992, 10.106], [6.219, 3.156, 12.76], [4.827, 8.433, 12.405], [8.574, 0.166, 7.721], [5.678, 9.559, 11.515], [7.752, 3.458, 8.286], [2.809, 5.885, 15.177], [6.717, 2.654, 9.297], [7.664, 2.873, 12.035], [7.53, 0.554, 13.699], [7.122, 0.737, 7.194], [2.515, 6.272, 6.092], [0.587, 4.054, 7.715], [2.265, 6.577, 16.598], [6.228, 0.069, 12.737], [3.475, 5.205, 10.172], [2.121, 0.061, 5.791], [1.067, 1.28, 6.126], [8.102, 5.893, 12.112], [4.037, 5.784, 5.615], [10.129, 0.573, 5.792], [9.385, 6.845, 12.408], [3.575, 5.255, 8.543], [0.416, 9.106, 7.216], [8.408, 1.717, 12.894], [7.108, 8.424, 6.795], [2.282, 1.37, 16.92], [5.492, 5.781, 6.428], [1.964, 9.177, 6.666], [7.017, 9.041, 10.771], [2.501, 9.8, 13.045], [1.657, 3.068, 8.431], [7.347, 8.009, 8.354], [1.676, 2.68, 11.502], [7.174, 5.917, 13.512], [6.373, 9.893, 6.636], [4.561, 5.1, 12.258], [3.315, 2.868, 11.52], [10.365, 7.766, 11.462], [0.985, 2.749, 5.417], [1.237, 5.369, 5.543], [7.542, 2.177, 10.581], [6.233, 7.219, 6.162], [6.572, 4.59, 6.102], [0.334, 4.105, 6.114], [3.72, 7.723, 9.961], [0.709, 9.46, 18.404], [2.323, 8.191, 20.763], [0.56, 3.257, 22.578], [4.072, 7.077, 21.049], [5.817, 5.67, 20.564], [0.483, 1.53, 18.889], [4.015, 9.661, 18.365], [7.576, 0.45, 22.515], [5.809, 0.078, 18.325], [4.068, 3.261, 22.576], [0.566, 0.448, 22.52], [4.066, 1.826, 21.051], [9.51, 1.245, 16.704], [0.572, 7.074, 21.056], [9.162, 5.21, 18.487], [7.564, 3.26, 22.574], [7.349, 4.258, 18.387], [9.217, 3.852, 16.793], [2.236, 3.949, 17.042], [9.569, 4.653, 14.169], [9.314, 4.41, 22.151], [7.198, 1.276, 15.098], [5.835, 5.637, 18.407], [2.31, 0.414, 20.566], [9.323, 0.102, 18.445], [6.5, 6.467, 16.644], [7.599, 2.418, 16.7], [2.314, 4.409, 22.151], [2.357, 0.14, 18.528], [5.816, 2.942, 20.756], [0.46, 7.924, 17.087], [4.064, 5.701, 22.517], [0.562, 1.824, 21.049], [4.078, 8.509, 22.578], [7.534, 8.127, 17.295], [0.439, 4.277, 18.659], [5.817, 4.411, 22.145], [7.571, 8.51, 22.576], [5.822, 8.194, 20.754], [5.676, 4.63, 13.977], [9.314, 6.552, 16.856], [9.315, 5.67, 20.57], [2.38, 5.491, 18.444], [4.085, 4.843, 15.249], [9.325, 9.662, 22.147], [9.325, 8.192, 20.762], [3.894, 1.666, 18.971], [0.674, 2.744, 15.059], [0.734, 6.816, 18.833], [0.576, 8.506, 22.583], [7.602, 6.824, 18.954], [3.857, 2.695, 17.284], [0.544, 2.801, 17.171], [7.567, 1.826, 21.045], [5.825, 9.659, 22.146], [6.838, 3.953, 15.484], [9.256, 9.122, 16.872], [5.819, 0.417, 20.564], [7.563, 5.702, 22.523], [7.572, 7.077, 21.05], [4.068, 0.45, 22.519], [2.313, 2.938, 20.766], [9.32, 0.416, 20.559], [2.308, 5.666, 20.568], [7.577, 9.486, 18.841], [1.158, 8.974, 15.551], [4.042, 6.708, 18.932], [8.373, 4.318, 11.792], [0.566, 5.699, 22.528], [2.323, 9.659, 22.151], [7.705, 1.493, 18.63], [9.314, 2.944, 20.758], [1.555, 5.205, 14.47], [3.295, 7.048, 14.092], [8.334, 5.325, 15.439], [4.316, 4.303, 18.332], [3.929, 9.041, 14.303], [10.386, 0.074, 14.822], [7.386, 6.502, 10.752], [3.278, 6.857, 11.634], [6.15, 9.391, 16.747], [5.627, 1.772, 17.047]]}, "structure_after_r2SCAN": {"cell_angstrom": [10.5, 10.5, 28.0], "elements": "Si O Si O O O O O O Si O O Si O O O Si O O O Si O O O Si O O O O O Si O Si Si Si Si Si Si O O O O O Si Si O O O Si O O Si O Si Si O O Si O Si O O O O Si O O O O O Si O O O O Hf O O O O Hf O O Hf O Hf Hf O O O O O Hf O Hf O Hf O Hf Hf Hf O Hf O Hf O Hf O Hf O O Hf O O Hf O Hf O O O O O O Hf Hf Hf Hf O O O O Hf O O O O O O O O O Hf O O O O Sc O Bi Bi O Sc O O", "tags": "1101011001111011100000001111101011110001110010010010100110011011100100011222211212221212111121121112121222112221121122111211122112222222111122121111111111", "positions_angstrom": [[0.543, 4.003, 13.901], [8.535, 9.759, 13.847], [9.562, 9.841, 6.704], [1.378, 7.102, 11.315], [8.583, 8.67, 6.096], [0.981, 3.701, 12.372], [1.256, 1.179, 11.962], [3.155, 3.699, 8.259], [9.185, 4.072, 5.999], [4.344, 4.017, 10.982], [2.093, 9.841, 10.286], [0.191, 9.27, 12.051], [7.84, 7.896, 9.909], [2.905, 9.26, 7.992], [4.676, 10.075, 10.276], [5.478, 3.512, 9.937], [3.41, 9.231, 9.55], [1.441, 1.63, 7.695], [7.373, 2.01, 6.179], [2.531, 6.176, 7.709], [7.741, 3.559, 6.63], [5.068, 5.57, 7.989], [2.299, 7.861, 5.768], [6.284, 1.317, 8.45], [1.571, 10.105, 11.771], [1.239, 2.889, 9.953], [9.469, 8.029, 10.062], [6.278, 3.171, 12.69], [4.904, 8.407, 12.367], [8.574, 0.166, 7.721], [5.706, 9.55, 11.464], [7.752, 3.458, 8.286], [2.835, 5.815, 15.007], [6.723, 2.648, 9.281], [7.715, 2.865, 11.968], [7.562, 0.525, 13.562], [7.122, 0.737, 7.194], [2.515, 6.272, 6.092], [0.587, 4.054, 7.715], [2.317, 6.54, 16.406], [6.233, 0.108, 12.637], [3.46, 5.195, 10.161], [2.121, 0.061, 5.791], [1.067, 1.28, 6.126], [8.174, 5.864, 12.016], [4.037, 5.784, 5.615], [10.129, 0.573, 5.792], [9.452, 6.817, 12.328], [3.575, 5.255, 8.543], [0.416, 9.106, 7.216], [8.472, 1.707, 12.814], [7.108, 8.424, 6.795], [2.325, 1.32, 16.634], [5.492, 5.781, 6.428], [1.964, 9.177, 6.666], [7.057, 9.041, 10.744], [2.617, 9.747, 12.928], [1.657, 3.068, 8.431], [7.347, 8.009, 8.354], [1.721, 2.635, 11.456], [7.225, 5.9, 13.393], [6.373, 9.893, 6.636], [4.586, 5.081, 12.198], [3.354, 2.83, 11.47], [10.418, 7.761, 11.397], [0.985, 2.749, 5.417], [1.237, 5.369, 5.543], [7.553, 2.136, 10.54], [6.233, 7.219, 6.162], [6.572, 4.59, 6.102], [0.334, 4.105, 6.114], [3.776, 7.72, 9.924], [0.742, 9.403, 18.142], [2.352, 8.122, 20.49], [0.589, 3.189, 22.305], [4.101, 7.008, 20.776], [5.847, 5.602, 20.291], [0.535, 1.463, 18.635], [4.034, 9.602, 18.083], [7.605, 0.382, 22.242], [5.823, 0.012, 18.059], [4.097, 3.193, 22.303], [0.596, 0.38, 22.247], [4.095, 1.758, 20.778], [9.557, 1.198, 16.488], [0.601, 7.006, 20.783], [9.218, 5.172, 18.242], [7.593, 3.192, 22.301], [7.388, 4.218, 18.134], [9.262, 3.808, 16.578], [2.262, 3.899, 16.827], [9.572, 4.615, 13.976], [9.344, 4.341, 21.878], [7.241, 1.212, 14.97], [5.868, 5.584, 18.138], [2.34, 0.345, 20.293], [9.367, 0.032, 18.19], [6.524, 6.418, 16.35], [7.639, 2.386, 16.536], [2.343, 4.34, 21.878], [2.388, 0.102, 18.25], [5.845, 2.873, 20.483], [0.503, 7.863, 16.837], [4.094, 5.632, 22.244], [0.591, 1.755, 20.776], [4.108, 8.441, 22.305], [7.566, 8.09, 16.999], [0.474, 4.215, 18.431], [5.846, 4.342, 21.872], [7.601, 8.441, 22.302], [5.852, 8.125, 20.481], [5.713, 4.648, 13.88], [9.356, 6.516, 16.604], [9.344, 5.601, 20.297], [2.425, 5.426, 18.209], [4.072, 4.732, 15.11], [9.354, 9.594, 21.874], [9.355, 8.123, 20.489], [3.892, 1.621, 18.697], [0.706, 2.721, 14.858], [0.738, 6.747, 18.579], [0.606, 8.438, 22.31], [7.619, 6.782, 18.669], [3.892, 2.655, 17.003], [0.577, 2.75, 16.944], [7.596, 1.757, 20.772], [5.854, 9.59, 21.873], [6.856, 3.9, 15.343], [9.306, 9.078, 16.584], [5.849, 0.349, 20.291], [7.592, 5.634, 22.25], [7.601, 7.008, 20.777], [4.098, 0.382, 22.246], [2.342, 2.869, 20.493], [9.35, 0.348, 20.286], [2.338, 5.597, 20.295], [7.6, 9.427, 18.54], [1.247, 8.905, 15.322], [4.085, 6.65, 18.663], [8.425, 4.296, 11.659], [0.595, 5.63, 22.255], [2.353, 9.591, 21.878], [7.748, 1.438, 18.425], [9.343, 2.876, 20.484], [1.54, 5.216, 14.316], [3.396, 6.964, 13.955], [8.355, 5.279, 15.264], [4.36, 4.244, 18.077], [3.964, 8.981, 14.268], [10.404, -0.009, 14.61], [7.449, 6.492, 10.68], [3.327, 6.858, 11.599], [6.155, 9.332, 16.458], [5.663, 1.716, 16.849]]}, "run_times": ["melt and quench of 2 cells with the learned potential PET-MAD, 64 runs (154 atoms): 2,175 to 4,203 s each on 4 vCPUs (AMD EPYC, Intel Xeon).", "r²SCAN relaxation, 128 runs (154 atoms): 75 to 1,168 s each on 16 vCPUs (AMD EPYC, Intel Xeon).", "HSE06 single point, 4 runs (154 atoms): 345 to 671 s each on 16 vCPUs (AMD EPYC, Intel Xeon)."]}